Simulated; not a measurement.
{"formula": "LaPdAlN", "space_group": "P4/nmm", "property": "orbital make-up of the electronic states", "method": {"name": "r²SCAN, with Löwdin's projections of the states", "program": "our DFT code", "known_error": "In our tests on 61 crystals, our DFT code and VASP agreed within 0.05 eV on a centre and 1 point on a share nine times in ten, but another choice of orbitals often changes a share by 10 to 60% of itself, and typically moves a centre by 0.1 eV, or by 0.3 for an early metal's d and 0.7 for a metal's p."}, "notes": ["Our DFT code projects the states on free atoms' orbitals, made orthogonal by Löwdin's method, and our own script averages over energy, so counts and shares are approximate.", "A shell's centre is the mean energy of the middle 80% of its filled states, over all its element's atoms, and its marks are the means around their 10% and 90% points. Its count includes its share of the bonds, so a formally empty shell has one too.", "What a shell has below the lowest energy that is counted, as in the 2s bands of N, O and F, is left out, so its count can be short.", "Energies are from the Fermi level, and states are counted down to −12 eV. A shell may have gaps between its marks, so its centre is a mean and needn't be a level. Weight in a distant band can pull a mark far out, and the centre too.", "Densities of states are of both spins, and are converged to about 5%, except beside narrow peaks and in dips. Those at the Fermi level are averaged over about 0.1 eV, so beside a steep edge they take in its tail.", "The rest of the states lies in shells that aren't named, such as most elements' outer s, or in no orbital, as between the atoms. Most metals' empty p shells aren't projected on, so their neighbours' counts and shares take in part of that weight.", "The d shell of La is wide enough to take in part of the neighbours' states, so its weight in the filled states and at the Fermi level can be too high.", "The f shell of La is empty in the free atom, so its count is mixed in from other states, and its weight in the filled states and at the Fermi level depends much on the projection."], "structure": {"origin_choice": 2, "cell": {"a": 3.955, "c": 8.942}, "sites": [["La", "2c", 0.25, 0.25, 0.3581], ["Pd", "2a", 0.75, 0.25, 0], ["Al", "2c", 0.25, 0.25, 0.8341], ["N", "2c", 0.25, 0.25, 0.6252]], "relaxed_in": "r²SCAN", "starting_structure": "a calculated one from the Alexandria database"}, "values": {"filled_shells": {"La 5d": {"electrons_per_atom": 1.6, "centre_eV": -2.95, "lower_mark_eV": -5.1, "upper_mark_eV": -0.4}, "La 4f": {"electrons_per_atom": 0.2, "centre_eV": -2.53, "lower_mark_eV": -4.4, "upper_mark_eV": -0.3}, "Pd 4d": {"electrons_per_atom": 9.3, "centre_eV": -3.59, "lower_mark_eV": -5.2, "upper_mark_eV": -2.1}, "Al 3p": {"electrons_per_atom": 1.7, "centre_eV": -3.22, "lower_mark_eV": -5.7, "upper_mark_eV": -0.5}, "N 2p": {"electrons_per_atom": 4.1, "centre_eV": -3.32, "lower_mark_eV": -4.6, "upper_mark_eV": -2.3}}, "states_at_the_fermi_level_per_eV_per_atom": 0.33, "mean_states_per_eV_per_atom_in_ranges_from_the_fermi_level": {"−1.5 to 0 eV": 0.29, "−0.3 to 0 eV": 0.38, "0 to 0.3 eV": 0.3, "0 to 1.5 eV": 0.36}, "shares_at_the_fermi_level_percent": {"La 5d": 31, "Al 3p": 24, "Pd 4d": 14, "N 2p": 10, "La 4f": 5, "the rest": 15}, "states_at_the_fermi_level_per_eV_per_atom_of_its_element": {"La 5d": 0.41, "La 4f": 0.072, "Pd 4d": 0.18, "Al 3p": 0.31, "N 2p": 0.14}}, "ground_state": {"method": "r²SCAN", "program": "our DFT code", "energy_above_hull_meV_per_atom": 49, "magnetic_order": "none"}, "notes_on_the_results": {"notes": ["Within 1.5 eV of the Fermi level the density of states, per eV and atom and averaged over about 0.1 eV, is highest (0.48) at +1.10 eV. Within 1.5 eV of the Fermi level it is lowest (0.21) at −1.35 eV."]}, "run_times": {"this_property": ["Our DFT code, r²SCAN single point with density of states (8 atoms, 324 k-points, 2,312-point k-mesh for the density of states): 11 s on 16 vCPUs (AMD EPYC)."]}}